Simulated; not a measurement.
{"formula": "AgZrF6", "space_group": "P-1", "property": "infrared spectrum", "method": {"name": "r²SCAN, from the harmonic vibrations at Γ and the Born charges, with those charges from Berry phases, and with the electronic permittivity in HSE06", "program": "dft", "known_error": "In our tests of r²SCAN on 200 measured infrared and Raman lines of 41 crystals, half of the frequencies were within 1.6% and nine in ten within 7%, soft ones worst, but no intensity was compared with a measurement; none of those tests was on a magnet."}, "notes": ["In our tests HSE06's electronic permittivity was 5% below the measured one in MnO, and 7 to 25% below PBEsol+U's in four oxides.", "By symmetry, the optical modes are 9Ag, seen in Raman spectra alone; and 12Au, seen in infrared spectra alone.", "Only a few kinds of bond are examined in naming a mode's motion, so it may also stretch others.", "The lines are at their harmonic, transverse frequencies. Stability away from Γ wasn't calculated. Intensities are areas, averaged over directions and for a mole of the formula as it's written. A relative one has the largest as 100, and is null where symmetry forbids the line. Only the main shares of the kinetic energy are given.", "The remaining notes are on the crystal's structure and ground state.", "r²SCAN can choose the wrong magnetic order, or give one to a crystal that really has none."], "caution": "Some of these results are doubtful; see the notes after them.", "values": {"infrared_active_lines": 12, "strongest_line_cm-1": 453, "its_intensity_km_per_mol": 967, "total_intensity_km_per_mol": 3267, "highest_polar_longitudinal_frequency_cm-1": 646, "lines": [{"frequency_cm-1": 65, "symmetry": "Au", "relative_intensity": 7, "raman_active": false, "kinetic_energy": "F 88%"}, {"frequency_cm-1": 83, "symmetry": "Ag", "relative_intensity": null, "raman_active": true, "kinetic_energy": "F 100%"}, {"frequency_cm-1": 109, "symmetry": "Ag", "relative_intensity": null, "raman_active": true, "kinetic_energy": "F 100%"}, {"frequency_cm-1": 121, "symmetry": "Au", "relative_intensity": 4, "raman_active": false, "kinetic_energy": "Ag 39%, F 38%, Zr 23%"}, {"frequency_cm-1": 138, "symmetry": "Au", "relative_intensity": 4, "raman_active": false, "kinetic_energy": "F 88%"}, {"frequency_cm-1": 142, "symmetry": "Au", "relative_intensity": 7, "raman_active": false, "kinetic_energy": "F 52%, Ag 38%"}, {"frequency_cm-1": 158, "symmetry": "Au", "relative_intensity": 2, "raman_active": false, "kinetic_energy": "F 59%, Ag 21%, Zr 20%"}, {"frequency_cm-1": 168, "symmetry": "Au", "relative_intensity": 16, "raman_active": false, "kinetic_energy": "F 76%, Zr 19%"}, {"frequency_cm-1": 176, "symmetry": "Ag", "relative_intensity": null, "raman_active": true, "kinetic_energy": "F 100%"}, {"frequency_cm-1": 203, "symmetry": "Au", "relative_intensity": 10, "raman_active": false, "kinetic_energy": "F 59%, Zr 34%"}, {"frequency_cm-1": 230, "symmetry": "Ag", "relative_intensity": null, "raman_active": true, "kinetic_energy": "F 100%"}, {"frequency_cm-1": 234, "symmetry": "Ag", "relative_intensity": null, "raman_active": true, "kinetic_energy": "F 100%"}, {"frequency_cm-1": 252, "symmetry": "Ag", "relative_intensity": null, "raman_active": true, "kinetic_energy": "F 100%"}, {"frequency_cm-1": 298, "symmetry": "Au", "relative_intensity": 6, "raman_active": false, "kinetic_energy": "F 40%, Ag 31%, Zr 29%"}, {"frequency_cm-1": 317, "symmetry": "Au", "relative_intensity": 8, "raman_active": false, "kinetic_energy": "F 49%, Ag 28%, Zr 23%"}, {"frequency_cm-1": 378, "symmetry": "Ag", "relative_intensity": null, "raman_active": true, "kinetic_energy": "F 100%", "motion": "stretches Zr–F and Ag–F"}, {"frequency_cm-1": 445, "symmetry": "Au", "relative_intensity": 100, "raman_active": false, "kinetic_energy": "F 85%", "motion": "stretches Zr–F and Ag–F"}, {"frequency_cm-1": 453, "symmetry": "Au", "relative_intensity": 100, "raman_active": false, "kinetic_energy": "F 85%", "motion": "stretches Zr–F and Ag–F"}, {"frequency_cm-1": 488, "symmetry": "Ag", "relative_intensity": null, "raman_active": true, "kinetic_energy": "F 100%", "motion": "stretches Zr–F and Ag–F"}, {"frequency_cm-1": 516, "symmetry": "Au", "relative_intensity": 73, "raman_active": false, "kinetic_energy": "F 72%, Zr 28%", "motion": "stretches Zr–F"}, {"frequency_cm-1": 610, "symmetry": "Ag", "relative_intensity": null, "raman_active": true, "kinetic_energy": "F 100%", "motion": "stretches Zr–F and Ag–F"}]}, "structure": {"cell": {"a": 5.294, "b": 5.248, "c": 5.757, "alpha": 64.97, "beta": 88.95, "gamma": 61.38}, "sites": [["Ag", "1a", 0, 0, 0], ["Zr", "1f", 0.5, 0, 0.5], ["F", "2i", 0.139, 0.1198, 0.2611], ["F", "2i", 0.2415, 0.1522, 0.7366], ["F", "2i", 0.4237, 0.4489, 0.2774]], "relaxed_in": "r²SCAN", "starting_structure": "a calculated one from the Alexandria database"}, "ground_state": {"method": "r²SCAN", "program": "dft", "energy_above_hull_meV_per_atom": 70, "magnetic_order": "antiferromagnetic"}, "notes_on_the_results": {"notes": ["The second strongest line, at 445 cm⁻¹, is 100% as strong as the strongest, so a small error could make them change places.", "The Born charges, as means over directions and each element's atoms, are 2.43 for Ag, 5.17 for Zr and −1.27 for F. A line's dipole needn't follow from the mean Born charges, since their principal values run from 1.88 to 2.84 for Ag and from −2.70 to −0.54 for F.", "The remaining notes are on the crystal's structure and ground state.", "Learned potentials relaxed some other structures of this formula and put them higher, and DFT didn't calculate them, so one may still be lower.", "Without a U, the gap in r²SCAN of a compound with moments on an open d shell can be several times too narrow."]}, "run_times": {"this_property": ["r²SCAN finite-difference Γ-point phonons with their ground state, 2 runs (16 atoms, spin-polarised): 11 min (90 k-points) and 51 min (360 k-points) on 16 vCPUs (Intel Xeon).", "r²SCAN single point with Berry-phase polarisation, 25 runs (16 atoms, 196 k-points, spin-polarised): 26 to 83 s each on 16 vCPUs (Intel Xeon), summing to 20 min.", "HSE06 single point (16 atoms, 40 k-points, spin-polarised): 58 s on 16 vCPUs (Intel Xeon).", "HSE06 DFPT permittivity and Born charges with their ground state (16 atoms, 40 k-points, further k-points of its own for the field's response, spin-polarised): 9.5 min on 32 vCPUs (Intel Xeon).", "Together these used 27 vCPU-hours."]}}